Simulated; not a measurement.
{"material": "amorphous SiO₂/largely crystalline HfO₂ with an oxide layer of 50% In and 50% Mo", "family": "dipole layers between amorphous silica and largely crystalline hafnia", "design": {"dopant": "Mo", "codopant": "In", "share": 50}, "added_cations_1e14_per_cm2": {"In": 3.63, "Mo": 3.63}, "method": "Learned potentials made this structure. NEP89 quenched the two films, and PET-MAD relaxed them, and then, with every mass set to 25 u, melted the middle of the stack at 5000 K, held it at 3200 K for 4.5 ps, cooled it to 1400 K in 9 ps and then to 100 K, and relaxed it. r²SCAN at 500 eV (PAW, Γ point, dipole correction) then relaxed it for up to 12 steps, towards 0.12 eV/Å. Atoms tagged 0 stayed where the potentials put them, and those tagged 2 moved as one body. The undoped stacks' and crystalline oxides' values were calculated beforehand in the DFT code, with the same PAW files. A threshold shift is the vacuum step of a blank, which is the same stack with a layer of HfO₂, less this stack's.", "check_against_measurements": "This method missed its check: for six elements, differences between mean shifts were 0.32 V off, where 0.25 was allowed and predicting no change gives 0.44. That supports a large change's direction, and not its size. The other quantities are unchecked. No measured shift was compared for In. No measured shift was compared for Mo.", "limits": "There is no silicon channel, gate metal or fixed charge, and the layer was put at the interface by hand. The potentials have no explicit long-range electrostatics. PET-MAD's energies favour large dipoles more than r²SCAN's do, so it probably exaggerates differences between layers. The slab's free faces can set its gap. The melt's height is fixed by an assumed volume for each oxide, which the added thickness mostly repeats.", "note": "This is one small glass. Its step scatters from glass to glass by 0.6 to 1.2 V, depending on the layer, so only the mean of many is a prediction. A state's shares are as the DFT code divides it among the atoms, and another division would give other shares.", "zero_of_the_shifts": "The blank only adds HfO₂ to HfO₂, which should shift nothing, yet its vacuum step lies 0.26 ± 0.05 V from that of the stack with no layer, for an unknown cause. So the zero of these shifts is unsure by about that much, and those from the blank were mostly more negative than the measured ones. This layer's mean shift is negative from the blank and positive from the stack with no layer, so the calculation doesn't show which way it moves a threshold.", "threshold_shift_of_all_cells_V": {"mean": -0.236, "standard_error": 0.079, "cells": 126, "mean_from_the_stack_with_no_layer": 0.022}, "r2SCAN": {"vacuum_step_hafnia_less_silica_eV": -0.944, "slab_gap_eV": 2.519, "highest_filled_state_shares": {"Si": 0.0, "O": 0.95, "Hf": 0.05, "In": 0.0, "Mo": 0.0}, "lowest_empty_state_shares": {"Si": 0.01, "O": 0.44, "Hf": 0.02, "In": 0.22, "Mo": 0.31}, "threshold_shift_V": -0.657, "largest_force_left_eV_per_angstrom": 0.105, "dopants": {"In": {"effective_coordination_number": 4.49, "oxygen_bond_angstrom": 2.118, "share_of_its_oxygens_on_Si": 0.24, "share_of_its_oxygens_on_Hf": 0.41}, "Mo": {"effective_coordination_number": 4.07, "oxygen_bond_angstrom": 1.79, "share_of_its_oxygens_on_Si": 0.06, "share_of_its_oxygens_on_Hf": 0.44}}, "Si_O_Si_bridges": 46, "oxygens_on_one_Si": 4, "O_O_bonds": 0}, "structure_from_the_learned_potentials": {"cell_angstrom": [10.5, 10.5, 30.0], "elements": "Si Si Si Si O Si O O O O O O O O Si O Si O O O O Si Si O Si O Si Si O Si O Si O O Si O O Si Si O Si O O O Si O Si O O O O O O O O Si O O O Si O O O O O O Si O O O Si O O O O Hf Hf Hf O O Hf O Hf O Hf O O Hf O O Hf Hf O O Hf Hf O O Hf Hf O O O O Hf O O Hf O Hf O O Hf O O O O O O O Hf O O O O Hf Hf O O O O O Hf Hf O O O O O O O O Hf Hf O O In O O Mo O O Mo O O O O In O O Mo O O Mo In O O O In O", "tags": "10110101010010101001100110010000001010010001110011011111001011010101111012222222211112211112212111111122111221212121221211121121221112221212222211111111111111111111111111", "positions_angstrom": [[3.443, 10.25, 11.851], [0.029, 0.477, 6.263], [5.077, 2.434, 11.922], [1.398, 1.022, 9.964], [0.359, 4.674, 5.624], [7.98, 2.554, 11.365], [9.82, 3.483, 7.646], [7.829, 0.937, 11.329], [0.684, 6.24, 7.833], [5.838, 10.333, 9.802], [0.181, 1.954, 5.611], [3.672, 9.9, 7.915], [9.92, 7.504, 10.201], [10.15, 7.222, 5.635], [4.513, 3.956, 9.523], [7.643, 7.976, 5.713], [10.259, 6.179, 9.241], [6.54, 6.491, 7.511], [8.519, 3.264, 5.343], [3.583, 9.419, 10.473], [1.211, 7.626, 13.324], [5.299, 6.483, 8.523], [2.772, 0.63, 7.314], [6.648, 2.88, 12.26], [7.278, 10.116, 10.525], [7.267, 3.893, 7.565], [9.726, 9.904, 8.784], [2.978, 4.586, 11.923], [4.418, 3.445, 8.014], [9.18, 8.419, 6.139], [9.658, 9.838, 5.464], [4.358, 3.107, 6.444], [4.987, 6.878, 5.432], [2.139, 1.494, 8.542], [0.285, 3.645, 11.165], [1.559, 10.446, 6.471], [3.356, 9.007, 12.93], [0.732, 6.16, 6.203], [6.57, 6.749, 5.922], [5.197, 7.965, 9.11], [3.713, 6.039, 6.095], [9.44, 8.628, 7.758], [3.912, 6.239, 7.699], [5.063, 2.653, 10.312], [4.582, 9.438, 9.231], [7.236, 3.633, 17.881], [8.556, 4.02, 8.52], [9.779, 0.637, 7.708], [4.622, 0.873, 12.256], [7.557, 8.679, 11.266], [2.232, 6.563, 5.702], [0.462, 2.303, 10.297], [5.477, 5.28, 9.588], [9.795, 9.403, 12.129], [8.187, 3.199, 9.888], [9.058, 7.99, 11.557], [7.074, 5.351, 5.272], [8.817, 5.601, 8.843], [9.388, 3.219, 12.111], [9.993, 3.36, 6.034], [0.266, 4.982, 10.259], [2.208, 0.747, 11.367], [3.708, 4.437, 5.747], [0.536, 10.145, 9.696], [3.584, 1.677, 6.355], [8.987, 6.902, 12.701], [7.146, 3.866, 5.941], [3.153, 4.418, 10.294], [3.154, 6.138, 12.358], [8.282, 10.092, 9.326], [2.787, 7.455, 13.349], [5.812, 2.971, 5.71], [0.85, 5.422, 21.074], [0.658, 6.692, 24.675], [7.661, 6.691, 24.668], [4.161, 0.073, 23.197], [5.91, 2.737, 24.298], [7.66, 0.074, 23.199], [5.91, 4.208, 22.905], [9.412, 6.736, 22.712], [9.409, 2.737, 24.304], [4.22, 0.557, 21.049], [4.341, 9.587, 19.142], [0.359, 2.245, 19.456], [0.286, 8.276, 17.805], [5.911, 6.735, 22.712], [9.411, 4.208, 22.914], [0.119, 1.482, 17.438], [8.938, 8.211, 18.313], [4.106, 5.584, 20.913], [6.054, 1.534, 20.613], [7.661, 5.322, 23.195], [7.656, 3.885, 24.725], [3.964, 8.093, 20.483], [0.661, 5.324, 23.2], [1.968, 5.191, 16.331], [0.642, 0.326, 21.106], [0.707, 6.803, 16.449], [9.393, 1.243, 20.595], [2.33, 1.351, 20.501], [9.282, 2.083, 16.062], [0.412, 10.096, 17.192], [2.407, 1.488, 22.715], [2.409, 9.461, 22.914], [0.824, 4.265, 19.426], [1.235, 8.094, 19.505], [2.732, 0.283, 18.949], [0.658, 0.075, 23.201], [5.912, 1.485, 22.715], [5.803, 6.858, 20.583], [2.406, 6.739, 22.717], [9.255, 4.695, 19.214], [4.16, 5.323, 23.196], [4.234, 8.686, 17.454], [4.162, 6.69, 24.671], [0.848, 4.776, 14.675], [9.409, 9.459, 22.909], [4.161, 3.882, 24.723], [2.261, 5.631, 18.912], [5.911, 9.457, 22.908], [4.138, 4.484, 19.016], [7.684, 0.204, 21.021], [7.363, 5.551, 21.013], [0.66, 1.442, 24.676], [3.209, 3.634, 15.283], [7.622, 9.675, 18.498], [2.41, 2.736, 24.301], [7.984, 0.417, 14.002], [7.659, 9.133, 24.725], [0.657, 9.134, 24.726], [0.176, 1.132, 13.87], [6.316, 8.464, 19.532], [2.3, 6.867, 20.588], [2.409, 7.987, 24.302], [4.161, 9.132, 24.725], [0.66, 3.885, 24.728], [4.139, 2.773, 17.767], [7.66, 1.442, 24.674], [6.515, 6.213, 16.007], [4.159, 1.44, 24.67], [2.41, 4.209, 22.912], [9.41, 1.488, 22.718], [5.91, 7.985, 24.298], [9.409, 7.986, 24.298], [1.004, 3.795, 17.382], [1.955, 1.437, 16.356], [10.268, 6.629, 14.327], [2.632, 3.272, 19.985], [3.876, 5.375, 17.118], [7.509, 4.29, 19.44], [4.071, 3.536, 12.572], [5.881, 0.468, 18.946], [3.564, 2.184, 16.205], [9.009, 0.691, 18.688], [3.32, 6.972, 14.818], [5.566, 3.329, 20.005], [8.764, 4.913, 14.641], [4.698, 7.123, 16.344], [6.497, 3.244, 15.19], [4.829, 1.149, 15.527], [6.943, 4.941, 14.814], [5.951, 5.604, 18.968], [7.943, 2.752, 20.5], [9.58, 10.226, 13.752], [10.105, 3.17, 14.445], [1.481, 3.921, 12.223], [9.782, 8.946, 14.907], [6.191, 5.419, 13.391], [7.058, 1.332, 15.77], [7.225, 10.07, 16.676]]}, "structure_after_r2SCAN": {"cell_angstrom": [10.5, 10.5, 30.0], "elements": "Si Si Si Si O Si O O O O O O O O Si O Si O O O O Si Si O Si O Si Si O Si O Si O O Si O O Si Si O Si O O O Si O Si O O O O O O O O Si O O O Si O O O O O O Si O O O Si O O O O Hf Hf Hf O O Hf O Hf O Hf O O Hf O O Hf Hf O O Hf Hf O O Hf Hf O O O O Hf O O Hf O Hf O O Hf O O O O O O O Hf O O O O Hf Hf O O O O O Hf Hf O O O O O O O O Hf Hf O O In O O Mo O O Mo O O O O In O O Mo O O Mo In O O O In O", "tags": "10110101010010101001100110010000001010010001110011011111001011010101111012222222211112211112212111111122111221212121221211121121221112221212222211111111111111111111111111", "positions_angstrom": [[3.431, 10.287, 11.843], [0.029, 0.477, 6.263], [5.056, 2.462, 11.924], [1.38, 1.048, 9.956], [0.359, 4.674, 5.624], [7.957, 2.599, 11.357], [9.82, 3.483, 7.646], [7.81, 0.983, 11.289], [0.684, 6.24, 7.833], [5.823, 10.384, 9.737], [0.181, 1.954, 5.611], [3.672, 9.9, 7.915], [9.872, 7.551, 10.18], [10.15, 7.222, 5.635], [4.495, 3.973, 9.521], [7.643, 7.976, 5.713], [10.245, 6.21, 9.241], [6.54, 6.491, 7.511], [8.519, 3.264, 5.343], [3.602, 9.444, 10.478], [1.106, 7.711, 13.134], [5.299, 6.483, 8.523], [2.772, 0.63, 7.314], [6.626, 2.905, 12.251], [7.247, 10.17, 10.482], [7.267, 3.893, 7.565], [9.726, 9.904, 8.784], [2.959, 4.618, 11.932], [4.418, 3.445, 8.014], [9.18, 8.419, 6.139], [9.658, 9.838, 5.464], [4.358, 3.107, 6.444], [4.987, 6.878, 5.432], [2.139, 1.494, 8.542], [0.272, 3.676, 11.155], [1.559, 10.446, 6.471], [3.313, 9.056, 12.922], [0.732, 6.16, 6.203], [6.57, 6.749, 5.922], [5.191, 7.97, 9.107], [3.713, 6.039, 6.095], [9.44, 8.628, 7.758], [3.912, 6.239, 7.699], [5.03, 2.67, 10.315], [4.581, 9.445, 9.223], [6.981, 4.176, 17.713], [8.556, 4.02, 8.52], [9.779, 0.637, 7.708], [4.611, 0.901, 12.253], [7.48, 8.732, 11.223], [2.232, 6.563, 5.702], [0.446, 2.333, 10.284], [5.476, 5.282, 9.586], [9.691, 9.5, 12.098], [8.168, 3.215, 9.876], [8.989, 8.076, 11.519], [7.074, 5.351, 5.272], [8.817, 5.601, 8.843], [9.362, 3.28, 12.082], [9.993, 3.36, 6.034], [0.264, 5.027, 10.268], [2.205, 0.783, 11.346], [3.708, 4.437, 5.747], [0.533, 10.161, 9.696], [3.584, 1.677, 6.355], [8.875, 7.0, 12.663], [7.146, 3.866, 5.941], [3.145, 4.458, 10.3], [3.114, 6.166, 12.391], [8.282, 10.11, 9.311], [2.669, 7.528, 13.296], [5.812, 2.971, 5.71], [0.606, 5.867, 20.905], [0.395, 7.166, 24.518], [7.398, 7.166, 24.511], [3.898, 0.547, 23.041], [5.647, 3.212, 24.141], [7.397, 0.549, 23.042], [5.647, 4.682, 22.749], [9.149, 7.211, 22.556], [9.146, 3.211, 24.148], [3.969, 0.996, 20.881], [4.087, 10.033, 18.966], [0.134, 2.684, 19.338], [0.01, 8.639, 17.609], [5.648, 7.21, 22.556], [9.148, 4.683, 22.757], [-0.002, 1.839, 17.339], [8.678, 8.6, 18.163], [3.85, 6.033, 20.764], [5.814, 1.969, 20.451], [7.398, 5.797, 23.038], [7.393, 4.359, 24.569], [3.692, 8.543, 20.3], [0.398, 5.799, 23.044], [1.866, 5.576, 16.215], [0.394, 0.77, 20.957], [0.486, 7.098, 16.333], [9.148, 1.694, 20.443], [2.076, 1.79, 20.352], [9.139, 2.376, 15.961], [0.25, 10.461, 17.045], [2.144, 1.963, 22.559], [2.146, 9.935, 22.757], [0.592, 4.702, 19.257], [0.964, 8.503, 19.303], [2.478, 0.751, 18.763], [0.395, 0.549, 23.044], [5.649, 1.959, 22.558], [5.534, 7.318, 20.443], [2.143, 7.214, 22.56], [9.026, 5.113, 19.079], [3.897, 5.798, 23.04], [4.036, 9.054, 17.31], [3.899, 7.164, 24.514], [0.782, 5.038, 14.565], [9.146, 9.934, 22.752], [3.898, 4.357, 24.567], [2.032, 6.062, 18.731], [5.648, 9.932, 22.752], [3.918, 4.882, 18.913], [7.428, 0.649, 20.853], [7.12, 6.014, 20.852], [0.396, 1.917, 24.519], [3.146, 4.03, 15.182], [7.406, 10.092, 18.409], [2.147, 3.211, 24.144], [7.875, 0.591, 13.95], [7.396, 9.608, 24.569], [0.394, 9.609, 24.57], [0.054, 1.285, 13.788], [6.061, 8.93, 19.428], [2.037, 7.306, 20.41], [2.146, 8.462, 24.145], [3.898, 9.606, 24.568], [0.397, 4.359, 24.571], [3.874, 3.138, 17.679], [7.397, 1.916, 24.518], [6.338, 6.587, 15.656], [3.896, 1.915, 24.513], [2.147, 4.684, 22.755], [9.146, 1.962, 22.562], [5.647, 8.46, 24.141], [9.146, 8.46, 24.142], [0.861, 4.159, 17.253], [1.724, 1.864, 16.093], [10.15, 6.865, 14.283], [2.391, 3.713, 19.876], [3.758, 5.727, 17.04], [7.268, 4.762, 19.297], [4.052, 3.565, 12.572], [5.637, 0.916, 18.78], [3.38, 2.555, 16.087], [8.834, 1.07, 18.555], [3.086, 7.12, 14.831], [5.367, 3.791, 19.871], [8.684, 5.121, 14.593], [4.593, 7.46, 16.278], [6.387, 3.55, 15.032], [4.656, 1.528, 15.418], [6.867, 5.222, 14.608], [5.708, 6.089, 18.828], [7.699, 3.181, 20.31], [9.462, 10.391, 13.695], [10.097, 3.395, 14.406], [1.47, 3.925, 12.216], [9.671, 9.123, 14.875], [6.261, 5.563, 13.08], [6.914, 1.65, 15.634], [6.997, 10.407, 16.57]]}, "run_times": ["melt and quench of 2 cells with the learned potential PET-MAD, 64 runs (170 atoms): 1,964 to 9,350 s each on 4 vCPUs (AMD EPYC, Intel Xeon).", "r²SCAN relaxation, 128 runs (170 atoms): 116 to 1,309 s each on 16 vCPUs (AMD EPYC, Intel Xeon).", "HSE06 single point, 4 runs (170 atoms): 805 to 995 s each on 16 vCPUs (Intel Xeon)."]}